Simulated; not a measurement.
{"formula": "Ho5Co2Bi", "space_group": "I4/mcm", "property": "magnetic ground state among collinear orders", "method": {"name": "r²SCAN", "program": "our DFT code", "known_error": "On metals of V to Ni other than oxides and halides in our tests, it told rightly whether a magnet has a net moment or is an antiferromagnet in 82 of 96, made strong magnets' net moments 14% too large on average, and gave moments to 13 of 22 that have no magnetic order. Its competing phases and elements may have used any of our builds. Put on one zero, their energies agreed within 0.13 meV per atom in nine of ten, but about one magnetic run in fifty ended in another state."}, "notes": ["The moments are spins alone, and a site's is that within a sphere whose radius is about 0.4 of its atom's shortest bond.", "A label such as Ho2 counts that element's sites, in the structure's order.", "The values with spin–orbit coupling rest on a further run, with no atom moved and the spins started along c. All the others leave it out. That run, and the one without it on the same k-points, are VASP's in r²SCAN, since our DFT code can't add it with our PAW files that hold 4f electrons in the core. VASP's hold them there too.", "Ho is calculated as trivalent, with its 4f electrons held in the core, so their moment and levels are left out. Its PAW file is pslibrary's, regenerated with an added f projector that was set by agreement with VASP.", "r²SCAN puts the magnetic metals Cr, Fe and Co too low in energy beside many of their compounds, so one that has been made can seem unstable, most of all where that element is among its competing phases.", "Plain r²SCAN's moments in the antiferromagnetic metals that we tested were about right where the measured ones are large, but 1 to 2 μB too high where those are about 2 μB or less. Plain r²SCAN also gives moments, small or large, to many metals that have no magnetic order.", "The ground state's values with spin–orbit coupling are our DFT code's without it, plus the changes that VASP finds in r²SCAN, since our DFT code can't add it with our PAW files that hold 4f electrons in the core."], "caution": "Some of these results are doubtful; see the notes after them.", "values": {"magnetic_order_without_4f_moments": "antiferromagnetic", "kind_of_order_is_decided_in_this_method": true, "net_moment_without_4f_moments_μB_per_formula_unit": 0.0, "site_moments_without_4f_moments_μB": {"Ho2": [0.16, -0.16, 0.05, -0.05], "Co": [1.07, -1.07]}, "with_spin_orbit": {"sizes_of_spin_moments_without_4f_moments_μB": {"Ho": {"from": 0.0, "to": 0.16}, "Co": 1.04}}, "without_it_on_the_same_k_points": {"sizes_of_spin_moments_without_4f_moments_μB": {"Ho": {"from": 0.0, "to": 0.16}, "Co": 1.08}}, "list_of_orders": [{"order": "the ground state's order (spins opposed in none of the Co–Co pairs at 2.96 Å, half at 4.20 Å, all at 5.94 Å and none at 6.95 Å)", "energy_meV_per_magnetic_atom": -30}, {"order": "spins opposed in none of the Co–Co pairs at 2.96 Å, half at 4.20 Å, all at 5.94 Å and all at 6.95 Å", "energy_meV_per_magnetic_atom": -17.8}, {"order": "spins opposed in none of the Co–Co pairs at 2.96 Å, all at 4.20 Å, none at 5.94 Å and all at 6.95 Å", "energy_meV_per_magnetic_atom": -15.8}, {"order": "spins opposed in none of the Co–Co pairs at 2.96 Å, none at 4.20 Å, none at 5.94 Å and all at 6.95 Å", "energy_meV_per_magnetic_atom": -11.7}, {"order": "spins opposed in all of the Co–Co pairs at 2.96 Å, half at 4.20 Å, all at 5.94 Å and half at 6.95 Å", "energy_meV_per_magnetic_atom": -5.6}, {"order": "parallel spins on Co", "energy_meV_per_magnetic_atom": 0}]}, "structure": {"cell": {"a": 7.655, "c": 13.257}, "sites": [["Ho", "4c", 0, 0, 0], ["Ho", "16l", 0.1547, 0.6547, 0.1317], ["Co", "8h", 0.3632, 0.8632, 0], ["Bi", "4a", 0, 0, 0.25]], "relaxed_in": "r²SCAN", "starting_structure": "a calculated one from the Materials Project"}, "ground_state": {"method": "r²SCAN", "program": "our DFT code", "energy_above_hull_meV_per_atom": 51}, "notes_on_the_results": {"notes": ["By their coarse meshes of k-points, the list's energies can be several meV off.", "Spins are parallel out to 2.96 Å, and opposed in half of the Co–Co pairs at 4.20 Å and in all at 5.94 Å. The spins form (110) layers 1.5 to 2.5 Å apart, three up and three down.", "This is the lowest state found from 18 collinear starts. The list's distances and energies, per Co, are from rougher runs with fewer k-points, on one structure close to the final one. With the two compared states relaxed and with the full k-points, this state lies 19.8 meV per Co below the state whose large Co spins are parallel. The list leaves out further states, from +7.2 up.", "In its magnetic order, a distortion shifts atoms by up to 0.01 Å, which is averaged out in the structure that is given."]}}